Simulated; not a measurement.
{"formula": "AgMg5S6", "space_group": "C2/m", "property": "plasma frequency and Fermi velocity", "method": {"name": "r²SCAN", "program": "The DFT code and BoltzTraP2 26.3.1", "known_error": "In our tests on 28 metals, its plasma frequencies missed the measured ones by 13% in the median and were mostly too high, most of all in the magnets Fe and FeSn, at 1.7 and 2.6 times the measured."}, "notes": ["BoltzTraP2 interpolated the bands from 743 irreducible k-points. The sums over the Fermi surface are at 300 K, without spin–orbit coupling. The plasma frequency is Drude's, unscreened. All electrons are taken to have one mean free path λ, which isn't calculated. Correlations that make electrons heavier are left out."], "values": {"plasma_frequency_eV": 1.64, "rms_fermi_velocity_1e5_m_per_s": 2.25, "resistivity_times_mean_free_path_1e-16_ohm_m2": 45.1, "lowest_plasma_frequency_eV": 0.74, "highest_plasma_frequency_eV": 2.32, "resistivity_times_mean_free_path_along_best_axis_1e-16_ohm_m2": 25.0, "resistivity_times_mean_free_path_along_worst_axis_1e-16_ohm_m2": 148}, "structure": {"cell": {"a": 6.472, "b": 11.02, "c": 6.476, "beta": 111.34}, "sites": [["Ag", "2a", 0, 0, 0], ["Mg", "2d", 0, 0.5, 0.5], ["Mg", "4g", 0, 0.3351, 0], ["Mg", "4h", 0, 0.1605, 0.5], ["S", "4i", 0.2663, 0, 0.7378], ["S", "8j", 0.2452, 0.1685, 0.2496]], "relaxed_in": "r²SCAN", "starting_structure": "a calculated one from the Alexandria database"}, "ground_state": {"method": "r²SCAN", "program": "dft", "energy_above_hull_meV_per_atom": 71, "magnetic_order": "none"}, "notes_on_the_results": {"notes": ["The plasma frequency is 2.32 eV at 5° from [101], 1.48 along b and 0.74 at 5° from [10−1], with a root mean square of 1.64. On their own k-mesh, these sums have 0.37 states per eV and atom at the Fermi level.", "The resistivity times λ is 25.0 × 10⁻¹⁶ Ω m² at 4° from [101], 50.8 along b and 148 at 4° from [10−1], with a harmonic mean of 45.1.", "The remaining notes are on the crystal's structure and ground state.", "The ground state's Fermi level lies about 0.6 eV below a gap of about 2.3 eV, with 1 hole between them for every 12 atoms."]}, "run_times": {"this_property": ["r²SCAN single point with band energies, 5 runs (12 atoms, 6×6×6 k-mesh): from 10 s (bands at 107 k-points) to 26 s (bands at 743 k-points) on 16 vCPUs (AMD EPYC), summing to 74 s.", "BoltzTraP2, band interpolation and Boltzmann transport, 3 runs (12 atoms, 3 bands): from 2 s (281 irreducible k-points) to 4 s (743 irreducible k-points) on 4 vCPUs (AMD EPYC), summing to 9 s.", "Together these used 20 vCPU-minutes."]}}